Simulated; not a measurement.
{"series": "Co(CO)4* → Co(CO)3* + CO* on CoAl(110)", "what_changes": "the layer that covers the face", "about": "These values are gathered from the members' own records, and the series may have further members that aren't given here. A pair of members is compared in the methods that have both. The methods disagree on it if two put it in opposite orders, each by more than any stated margin, and it's otherwise too close to tell if one is within that margin. Signs are counted likewise. A percentage is null where the mean size is within the margin. Agreement between methods doesn't show that they're right.", "quantities": [{"quantity": "the top above the free molecule, in eV", "methods_and_checks": ["Plane-wave PAW DFT. rev-vdW-DF2 made the structures and vibrations, from starts that learned potentials proposed, and r²SCAN+rVV10, optB88-vdW and RPBE are single points on those structures. optB88-vdW is close kin to rev-vdW-DF2, so their agreement shows little. RPBE has no dispersion, so it binds large fragments too weakly, to the slab and to each other. A star marks what is adsorbed. Energies are electronic, with no zero-point energy unless they say so. PET-MAD ran with D3 dispersion. A covered cell keeps its whole layer, and no barrier to getting through that is counted. Against 15 barriers of small molecules on Ru, Rh, Ir and NiAl, derived from measurements (three are those of functionals that match molecular beams, one of them RPBE), the mean absolute error was 0.41 eV (46% of the mean size) in rev-vdW-DF2, 0.50 (55%) in r²SCAN+rVV10, 0.35 (39%) in optB88-vdW and 0.16 (18%) in RPBE. On average rev-vdW-DF2 put the 7 from the gas 0.56 eV (77%) too low, the 5 splittings on the surface 0.29 eV (31%) too low and the 3 recombinations 0.28 eV (22%) too high. In rev-vdW-DF2, 29 differences between them of over 0.2 eV (0.87 on average) were 58% off, and 86% had the right sign. So rev-vdW-DF2 missed our pass mark (0.2 eV and 25%, with differences under 50% off and 85% right in sign). RPBE met it. Trends between faces are barely tested. No measured case had a halogen, a precursor or a large ligand, or was on Mo or a silicide. That check is of clean faces. Among spectators only two values were checked, water's binding among O on Ru and CO's barrier to burning among O on Rh (with 0.44 of a layer, against the measured 0.5), and the mean absolute error was 0.18 eV (20% of the mean size) in rev-vdW-DF2, 0.33 (37%) in r²SCAN+rVV10, 0.18 (21%) in optB88-vdW and 0.27 (30%) in RPBE. These are too few for a pass."], "members": [{"member": "CH3CH(CH2)CH3*, 2 in the cell, or 2.2 a nm² (CH3CH(CH2)CH3 is isobutyl, C4H9)", "note": "Its own record lists doubts.", "rev-vdW-DF2": -4.13, "r²SCAN+rVV10": -4.37, "optB88-vdW": -4.09, "RPBE": -2.03}, {"member": "C2H5*, 3 in the cell, or 3.3 a nm²", "note": "Its own record lists doubts.", "r²SCAN+rVV10": -3.43, "optB88-vdW": -3.25, "RPBE": -1.2}, {"member": "CH3*, 4 in the cell, or 4.4 a nm²", "note": "On the lowest proposed path DFT found no saddle, and its products relaxed straight back to the reactants. The path may rise further, so the barrier is a lower bound for it. Its own record lists doubts. ", "rev-vdW-DF2": -3.51, "r²SCAN+rVV10": -3.56, "optB88-vdW": -3.57, "RPBE": -1.66}, {"member": "CO*, 4 in the cell, or 4.4 a nm²", "note": "On the lowest proposed path DFT found no saddle, and its start relaxed straight to the products. Its own record lists doubts.", "rev-vdW-DF2": -3.35, "r²SCAN+rVV10": -3.62, "optB88-vdW": -3.33, "RPBE": -1.43}, {"member": "H*, 4 in the cell, or 4.4 a nm²", "note": "Its own record lists doubts.", "rev-vdW-DF2": -3.75, "r²SCAN+rVV10": -3.89, "optB88-vdW": -3.63, "RPBE": -2.26}, {"member": "Al*, 13 in the cell, or 14.3 a nm²", "note": "In DFT a rough band between a minimum of the reactants and one of the products showed no saddle above both, so the top is the highest minimum on it. Its own record lists doubts.", "rev-vdW-DF2": -2.13, "r²SCAN+rVV10": -1.91, "optB88-vdW": -2.28, "RPBE": -0.46}, {"member": "Co*, 16 in the cell, or 17.6 a nm²", "note": "Its own record lists doubts.", "rev-vdW-DF2": -4.07, "optB88-vdW": -3.8, "RPBE": -1.47}]}]}